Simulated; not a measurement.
{"title": "Selective deposition: the packing of a layer of tBuCOOH [pivalic acid] on amorphous Al₂O₃ with 7.2 OH per nm²", "series": [{"series": "Selective deposition: a layer of tBuCOOH [pivalic acid] on each surface", "what_changes": "the surface"}, {"series": "Selective deposition: a layer of each inhibitor on amorphous Al₂O₃ with 7.2 OH per nm²", "what_changes": "the inhibitor"}], "layer": "a layer of C₅H₉O₂ from tBuCOOH, held by O–Al bonds, in place of some of the face's OH", "equation": "tBuCOOH + OH* → C₅H₉O₂* + H₂O", "notation": "A star marks what is bound to the surface.", "method": {"slab": "The slab was cut from a glass that the learned potential PET-MAD-S 1.6 quenched from the melt, and that r²SCAN+rVV10 relaxed to zero stress. Its lower part is held, and carries three split water molecules. That potential placed the water, and annealed the slab, and r²SCAN+rVV10 then chose among several forms. For this record DFT relaxed all but the 52 held atoms of the slab's 111 (Al₃₆H₁₄O₆₁), in a periodic cell of 10.36 by 10.70 Å at 90° (1.11 nm²) that is 30 Å high.", "dft": "Plane-wave PAW DFT, with a cutoff of 540 eV (around which the plane waves fade out), the Γ point alone, Gaussian smearing of 0.01 eV and a dipole correction. Each gas is one molecule in a box, at the same cutoff. Structures were converged on r²SCAN+rVV10's own forces, nearly always to 0.04 eV/Å, and to 0.1 unless a doubt says otherwise, by our optimiser, in which a learned potential only chooses the next point. Each energy is then a single point with a search for lower electronic states, magnetic ones included. The values in HSE06-D3(BJ), optB88-vdW, rev-vdW-DF2 and ωB97M-V are such single points on r²SCAN+rVV10's structures, and not those methods' own minima or saddles.", "form": "Its form is the product of a first reaction on the clean face: condensation of its O–H with the face's O–H group. Our rule on r²SCAN+rVV10's rates picked it as the likeliest to last, of the forms that were calculated.", "search": "Molecules were added one at a time, from 405 starts in all, which the potential PET-MAD (PET-MAD-S 1.6, learned from r²SCAN without spin), with D3(BJ) added, relaxed and ranked. In that search each took the lowest site that was left, and the earlier ones kept theirs, though DFT may have preferred other sites at each coverage. The best were also annealed from 450 K with a second learned potential. At each listed coverage DFT took a few steps from the best few of each search, and relaxed the lowest. A lower packing may exist.", "lower_forms": "In r²SCAN+rVV10, a start from the packing of an inhibitor with other tails found the cell with 3 molecules 0.50 eV lower, the cell with 4 molecules 0.73 eV lower and the cell with 5 molecules 0.80 eV lower. In r²SCAN+rVV10, a start with one of the face's OH groups on another Al atom found the cell with 2 molecules 0.25 eV lower. DFT relaxed each such form, in which molecules or protons have moved, and perhaps some of the face's own atoms and bonds. The energies below are the lowest forms', but the structures, their other properties and the run times are the first search's. The energy of taking one molecule from the full layer, or of filling its hole, doesn't use that other inhibitor's packing."}, "known_errors": ["This method's transition states missed our check against measurements: r²SCAN+rVV10 put 18 of 19, mostly of small molecules on silicon and metals, lower against the gas than experiments do, and was off by 0.38 eV on average (76% of their mean size, or 3.7 decades in a rate at 250 °C), and rev-vdW-DF2 by 0.30 eV (59%). A second check judged r²SCAN+rVV10's mean errors by pass marks that we fixed beforehand. Its measurements are mostly of small molecules, and its desorptions mostly of weakly bound ones, near 200 K. The 55 free-energy barriers to desorption from metals were 22% off, mostly too high, which passes, but is no better than guessing one value for all (rev-vdW-DF2 was 30% off, mostly too low, and misses). Without Au and Ag r²SCAN+rVV10's error is 32%, which would miss. The 31 on bare oxides and graphite were 18% off, which passes (rev-vdW-DF2 was 29% off, and misses). The 20 prefactors of desorption were 1.5 decades off, mostly too high, which only just passes, but is no better than guessing one value for all. The 16 free-energy barriers to a first reaction on metals were 26% off, mostly too low, which misses (rev-vdW-DF2 was 26% off, mostly too low, and misses). The 14 free-energy barriers to a layer's decomposition on metals were 51% off, mostly too high, which misses, and is no better than guessing one value for all (rev-vdW-DF2 was 50% off, and misses). The worst was four times too high, in a perfect layer that left its fragments no free site, and 3 more layers gave no value. The 10 chances that a precursor reacts at a collision were 4.2 decades off, too high in 8, which misses, and is no better than guessing one value for all (rev-vdW-DF2 was 4.0 decades off, too high in 8, and misses). About half of those references are our estimates from the dose that saturates a face, whereas the calculation is for its best site. The 12 chances that H₂ or CH₄ reacts at a collision with a metal were 1.6 decades off, too high in 12, which passes (rev-vdW-DF2 was 1.0 decades off, too high in 10, and passes). The 43 full layers' densities were 27% off, which misses. On metals the outcome was right for 42 of 43 molecules that react on heating, and 18 of 27 that leave whole, which misses. Another 5 of its slowest cases hadn't ended. No rate was checked for a precursor of Mo, Ru or Hf, on a native oxide, or for any precursor on a layer.", "Of 30 random early layers that were searched again, twice as hard and from another seed, 28 (nine on conductors) were compared in r²SCAN+rVV10, as the other two had since been given another form. The full layer's count changed in 10 (36%), by one molecule in seven and by two in three, so its density is rough. At the same coverage the mean energy of adding moved by 0.05 eV on average (4% of its mean size), either way. The first molecule's moved by over 0.1 eV in five, and by 0.69 eV (32%) at most.", "This is one patch of 1.1 nm² of one glass, whose sites differ from each other and from other patches'.", "Every molecule takes one form, that of the first on the clean face, and counts only if it lies about as close to the face as that. Later reactions, such as further bonds to the face or cross-links, are left out, as are the barriers to adding each molecule. The cell holds a whole number of molecules, so the density comes in steps of 0.90 per nm². A real layer has disorder and gaps that so small a cell can't show.", "Energies are electronic ones, extrapolated to no smearing, with no zero-point, thermal or entropy terms and no spin–orbit coupling. They hold for this slab and coverage, and the slab's size wasn't varied for this case.", "These are calculated steps on ideal slabs, and no forecast of whether or where a film grows, even where the methods agree. A rule that we built on such steps called 22 of 50 published cases of selective deposition rightly (44%), where always saying “no selectivity” gets 25.", "The Al₂O₃ slab isn't in its lowest form. The values here count from the slab as it was prepared, unless they say otherwise."], "coverages": {"about": "An energy of adding is the equation's, for each molecule that was added since the row before, and is negative where that is favourable. Heights are those of each molecule's top atom above the clean face's four highest heavy atoms. The hidden share and the widest opening (a circle's diameter) are of the molecules' van der Waals spheres, seen from straight above. The spacing is the mean distance to the nearest molecule's foot. Charges are Bader's, for each molecule's largest fragment. All but the energies are r²SCAN+rVV10's.", "in_order": [{"molecules": 0, "per_nm2": 0.0, "protons_on_the_face": {"O–H": 8}, "dipole_e_Å": -0.24, "levels_from_the_vacuum_eV": {"highest_filled": -6.73, "lowest_empty": -2.13}}, {"molecules": 1, "per_nm2": 0.9, "energy_of_adding_eV": {"r²SCAN+rVV10": -1.0, "rev-vdW-DF2": -0.84, "optB88-vdW": -1.0, "HSE06-D3(BJ)": -1.01, "ωB97M-V": -1.12}, "bonds_to_the_face": {"O–Al": {"for_each_molecule": 2.0, "mean_Å": 2.04}}, "hydrogen_bonds": {"the face's O–H to its O": {"for_each_molecule": 1.0, "mean_Å": 2.18}}, "heights_Å": [3.3], "spacing_Å": 10.4, "hidden_share": 0.27, "widest_opening_Å": 8.4, "charge_e": -0.89, "protons_on_the_face": {"O–H": 7}, "dipole_e_Å": 0.17, "levels_from_the_vacuum_eV": {"highest_filled": -6.09, "lowest_empty": -1.53}}, {"molecules": 2, "per_nm2": 1.8, "bonds_to_the_face": {"O–Al": {"for_each_molecule": 1.5, "mean_Å": 1.96}}, "hydrogen_bonds": {"the face's O–H to its O": {"for_each_molecule": 1.0, "mean_Å": 1.88}}, "heights_Å": [3.2, 3.8], "spacing_Å": 4.9, "hidden_share": 0.53, "widest_opening_Å": 4.4, "charge_e": -0.87, "protons_on_the_face": {"O–H": 6}, "dipole_e_Å": 0.08, "levels_from_the_vacuum_eV": {"highest_filled": -6.21, "lowest_empty": -1.61}}, {"molecules": 3, "per_nm2": 2.7, "bonds_to_the_face": {"O–Al": {"for_each_molecule": 1.7, "mean_Å": 1.91}}, "hydrogen_bonds": {"the face's O–H to its O": {"for_each_molecule": 0.3, "mean_Å": 1.62}}, "heights_Å": [3.0, 3.9, 4.2], "spacing_Å": 4.0, "hidden_share": 0.74, "widest_opening_Å": 4.2, "charge_e": -0.88, "protons_on_the_face": {"O–H": 5}, "dipole_e_Å": 0.17, "levels_from_the_vacuum_eV": {"highest_filled": -6.09, "lowest_empty": -1.43}}, {"molecules": 4, "per_nm2": 3.6, "is": "the full layer", "bonds_to_the_face": {"O–Al": {"for_each_molecule": 2.0, "mean_Å": 1.94}, "C–Al": {"for_each_molecule": 0.2, "mean_Å": 2.37}}, "hydrogen_bonds": {"the face's O–H to its O": {"for_each_molecule": 0.2, "mean_Å": 1.57}}, "heights_Å": [3.0, 3.6, 3.7, 4.1], "spacing_Å": 4.2, "hidden_share": 0.96, "widest_opening_Å": 0.8, "charge_e": -0.88, "protons_on_the_face": {"O–H": 4}, "dipole_e_Å": 0.23, "levels_from_the_vacuum_eV": {"highest_filled": -6.0, "lowest_empty": -1.34}}, {"molecules": 5, "per_nm2": 4.5, "is": "one more than the full layer", "bonds_to_the_face": {"O–Al": {"for_each_molecule": 1.8, "mean_Å": 1.91}, "C–Al": {"for_each_molecule": 0.2, "mean_Å": 2.37}}, "hydrogen_bonds": {"the face's O–H to its O": {"for_each_molecule": 0.2, "mean_Å": 1.6}}, "heights_Å": [2.7, 3.7, 4.0, 4.0, 4.9], "spacing_Å": 3.5, "hidden_share": 1.0, "widest_opening_Å": 0.2, "charge_e": -0.87, "protons_on_the_face": {"O–H": 3}, "dipole_e_Å": 0.11, "levels_from_the_vacuum_eV": {"highest_filled": -5.87, "lowest_empty": -1.51}}]}, "full_layer": {"criterion": "By our own criterion the layer is full once further molecules would each gain over 1.0 eV less than the first, on average. That is, roughly and within bounds of our own, how much more weakly a molecule could bind and still be taken up and stay at 200 °C.", "molecules": 4, "per_nm2": 3.6, "count_by_each_method_among_the_listed_coverages": {"r²SCAN+rVV10": 4, "rev-vdW-DF2": 4, "optB88-vdW": 4, "HSE06-D3(BJ)": 4, "ωB97M-V": 4}}, "values": [{"quantity": "the energy of adding the first molecule", "eV": {"r²SCAN+rVV10": -1.0, "rev-vdW-DF2": -0.84, "optB88-vdW": -1.0, "HSE06-D3(BJ)": -1.01, "ωB97M-V": -1.12}, "agreement": "The slab's 5 methods with dispersion agree on the sign, and span 0.28 eV, or 28% of r²SCAN+rVV10's value."}, {"quantity": "the mean energy of adding a molecule, up to the full layer", "eV": {"r²SCAN+rVV10": -0.76, "rev-vdW-DF2": -0.68, "optB88-vdW": -0.88, "HSE06-D3(BJ)": -0.79, "ωB97M-V": -0.84}, "agreement": "The slab's 5 methods with dispersion agree on the sign, and span 0.20 eV, or 26% of r²SCAN+rVV10's value."}], "structure": {"about": "The full layer as r²SCAN+rVV10 relaxed it, in Å, without the hydrogens on carbon. The vacuum lies along +z.", "cell_in_the_plane": [[10.36, 0.0], [-0.07, 10.7]], "molecules": ["C 2.01 2.62 18.97; C 2.16 1.51 17.93; C 1.86 0.15 18.57; C 3.57 1.51 17.36; C 1.17 1.67 16.78; O 1.39 1.07 15.71; O 0.13 2.40 16.99", "C 5.54 7.55 19.47; C 4.21 7.34 18.76; C 3.06 7.60 19.73; C 4.15 5.91 18.21; C 4.07 8.31 17.58; O 3.03 8.15 16.83; O 4.93 9.18 17.37", "C 8.57 1.77 19.80; C 7.19 1.62 19.12; C 6.36 2.89 19.33; C 6.51 0.39 19.70; C 7.53 1.43 17.65; O 7.86 2.45 16.98; O 7.55 0.26 17.17", "C 8.84 5.52 19.48; C 9.50 6.38 18.41; C 10.84 5.76 17.99; C 9.73 7.79 18.96; C 8.64 6.36 17.17; O 9.05 6.79 16.02; O 7.52 5.79 17.14"], "atoms_of_the_face_that_they_are_bonded_to": "Al 0.44 1.23 13.85; Al 2.87 8.33 14.96; Al 9.22 2.61 15.69; Al 8.27 10.35 15.60; Al 10.05 7.09 14.45; Al 7.56 5.58 15.20"}, "run_times": ["search for a layer's packing with the learned potential PET-MAD and D3(BJ), 5 runs (127 to 191 atoms): 349 to 724 s each on 32 vCPUs (AMD EPYC, Intel Xeon).", "r²SCAN+rVV10 relaxation, with the learned potential PET-MAD choosing the steps, 3 runs (111 to 153 atoms): 24 to 82 s each on 16 vCPUs (AMD EPYC, Intel Xeon).", "r²SCAN+rVV10 single point, with a search for lower electronic states, 8 runs (111 to 181 atoms): 43 to 119 s each on 16 vCPUs (AMD EPYC, Intel Xeon).", "anneals by molecular dynamics, and relaxations with a learned potential, and not DFT, 5 runs (125 to 181 atoms): 137 to 157 s each on one shared H100.", "r²SCAN+rVV10 start of a relaxation, with the learned potential PET-MAD choosing the steps, 25 runs (125 to 181 atoms): 33 to 359 s each on 16 vCPUs (AMD EPYC, Intel Xeon).", "r²SCAN+rVV10 relaxation of a molecule in the DFT code, with the learned potential PET-MAD choosing the steps, 2 runs (3 to 17 atoms): 14 to 28 s each on 8 vCPUs (AMD EPYC).", "r²SCAN+rVV10 single point of a molecule in the DFT code, with a search for lower electronic states, 2 runs (3 to 17 atoms): 29 to 34 s each on 8 vCPUs (AMD EPYC, Intel Xeon).", "search for a layer's weakest molecule with the learned potential PET-MAD and D3(BJ) (175 atoms): 111 s on 16 vCPUs (Intel Xeon).", "rev-vdW-DF2 single point, with a search for lower electronic states, 6 runs (111 to 181 atoms): 30 to 82 s each on 16 vCPUs (AMD EPYC).", "optB88-vdW single point, with a search for lower electronic states, 6 runs (111 to 181 atoms): 28 to 64 s each on 16 vCPUs (AMD EPYC, Intel Xeon).", "HSE06-D3(BJ) single point, with a search for lower electronic states (111 atoms): 16 s on one H200.", "ωB97M-V single point, with a search for lower electronic states (111 atoms): 22 s on one H200.", "HSE06-D3(BJ) single point, with a search for lower electronic states, 5 runs (125 to 181 atoms): 14 to 16 s each on one H100.", "ωB97M-V single point, with a search for lower electronic states, 5 runs (125 to 181 atoms): 23 to 26 s each on one H100.", "rev-vdW-DF2 single point of a molecule in the DFT code, with a search for lower electronic states, 2 runs (3 to 17 atoms): 24 to 38 s each on 8 vCPUs (AMD EPYC, Intel Xeon).", "optB88-vdW single point of a molecule in the DFT code, with a search for lower electronic states, 2 runs (3 to 17 atoms): 24 to 37 s each on 8 vCPUs (AMD EPYC, Intel Xeon).", "HSE06-D3(BJ) single point of a molecule in the DFT code, with a search for lower electronic states, 2 runs (3 to 17 atoms): 41 to 43 s each on 8 vCPUs (AMD EPYC, Intel Xeon).", "ωB97M-V single point of a molecule in the DFT code, with a search for lower electronic states, 2 runs (3 to 17 atoms): 82 to 105 s each on 8 vCPUs (AMD EPYC, Intel Xeon)."]}